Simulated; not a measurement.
{"formula": "CuAsSe2", "space_group": "Pna2_1", "property": "band gap", "method": {"name": "HSE06, without phonons or spin–orbit coupling, but for the values that name the coupling", "program": "dft", "known_error": "In our tests on 80 compounds of Cu or Ag, HSE06 missed the measured gap by 0.35 eV on average, and was usually too narrow."}, "notes": ["HSE06's band edges were sought on its k-mesh, at points where the ground state's bands lie at or near their edges, and where its own levels pointed to a narrower gap. So a place that symmetry doesn't fix is usually taken from those bands, and is only rough.", "The change that spin–orbit coupling makes to the gap is from HSE06 made self-consistent with it.", "Coordinates of k are in the reciprocal axes of the conventional cell."], "caution": "The crystal's structure or ground state is in some doubt; see the notes after the results.", "values": {"band_gap_eV": 0.61, "gap_type": "indirect", "valence_top_at": "near k = (0, 0.2, 0)", "conduction_bottom_at": "Γ", "least_direct_gap_eV": 0.71, "least_direct_gap_at": "near k = (0, 0.11, 0)", "band_gap_with_spin_orbit_eV": 0.57, "least_direct_gap_with_spin_orbit_eV": 0.67}, "structure": {"cell": {"a": 7.558, "b": 8.042, "c": 6.253}, "sites": [["Cu", "4a", 0.0472, 0.1302, 0], ["As", "4a", 0.1468, 0.6117, 0.0071], ["Se", "4a", 0.0299, 0.1482, 0.3808], ["Se", "4a", 0.1538, 0.6635, 0.3793]], "relaxed_in": "r²SCAN", "starting_structure": "a calculated one from the Alexandria database"}, "ground_state": {"method": "r²SCAN", "program": "dft", "energy_above_hull_meV_per_atom": 79, "band_gap_eV": 0.24, "magnetic_order": "none"}, "notes_on_the_results": {"notes": ["At their nearest, the two edges' k-points lie 0.16 Å⁻¹ apart.", "The remaining notes are on the crystal's structure and ground state.", "Another structure of this formula, one built by analogy with a form of CuSbSe₂, in space group Pnma, lies 49 meV per atom below the crystal."]}, "run_times": {"this_property": ["HSE06 single point with band energies, 7 runs (16 atoms): from 28 s (12 k-points, bands at 6 k-points) to 3.4 min (54 k-points, bands at 7 k-points) on 16 vCPUs, summing to 8.0 min.", "HSE06 single point, 2 runs (16 atoms): 17 s (12 k-points) and 56 s (54 k-points) on 16 vCPUs (AMD EPYC).", "r²SCAN+SOC single point with band energies (16 atoms, 36 k-points, with a search for the band edges over many further k-points): 33 s on 16 vCPUs (AMD EPYC).", "HSE06+SOC single point with band energies, 3 runs (16 atoms, 12 k-points): from 1.9 min (bands at 3 k-points) to 3.0 min (bands at 8 k-points) on 32 vCPUs (AMD EPYC), summing to 7.8 min.", "Together these used 6.8 vCPU-hours."]}}